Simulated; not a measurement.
{"formula": "Cd2ZnS3", "space_group": "Imm2", "property": "point defect", "of": {"defect": "Cd vacancy"}, "method": {"name": "HSE06 supercell at one k-point, with the atoms held where r²SCAN left them after a search in PBEsol, and corrected for its size", "program": "VASP 6.6.1, with our DFT code for the band gap and the permittivities, and pydefect 0.10.1 for the correction", "known_error": "This sort of defect wasn't checked systematically, but donors' levels deeper than 0.1 eV were 0.3 eV from measured ones on average, and anion vacancies' 0.5 eV; it binds localised holes less deeply than our study in r²SCAN, by up to 2 eV in the widest gaps."}, "notes": ["Charges from +4 to −2 were calculated, in a supercell of 48 atoms whose images lie 9.9 Å apart. There, at one mean-value k-point, away from Γ, VASP relaxed 38 defect structures with PBEsol, and then, with r²SCAN, the best at each charge that the defect held. A relaxation stops, often at its first step in the second functional, once it is predicted to gain under 4 meV more in the first or 8 meV in the second, and that gain is counted. One that runs out of steps may have up to 50 meV left. The size correction (after Kumagai and Oba) uses a static permittivity of 8.9 to 9.2 by axis.", "At a charge of 0 or above, the vacancy's holes can bond the anions around it in many ways. So further starting structures brought those anions together, or moved one towards the empty site. The most promising new structures, if any, were also relaxed in r²SCAN, and count where it finds them clearly lower. A still lower one isn't ruled out.", "Only the nearest neighbours are listed, so longer bonds may be left out.", "The remaining notes are on the crystal's structure and ground state.", "The gap in r²SCAN is typically 20 to 30% too narrow, by our tests."], "caution": "Some of these results are doubtful; see the notes after them.", "structure": {"cell": {"a": 4.013, "b": 12.119, "c": 5.743}, "sites": [["Cd", "4d", 0, 0.3368, 0], ["Zn", "2a", 0, 0, 0.0013], ["S", "2b", 0, 0.5, 0.7219], ["S", "4d", 0, 0.1578, 0.7689]], "relaxed_in": "r²SCAN", "starting_structure": "a calculated one from the Alexandria database"}, "values": {"host_band_gap_eV": 2.37, "stable_charges": [2, 0, -2], "transition_levels": [{"charges": "+2/0", "above_valence_band_eV": 0.82, "below_conduction_band_eV": 1.55}, {"charges": "0/-2", "above_valence_band_eV": 1.03, "below_conduction_band_eV": 1.34}]}, "ground_state": {"method": "r²SCAN", "program": "our DFT code", "energy_above_hull_meV_per_atom": 12, "magnetic_order": "none"}, "notes_on_the_results": {"notes": ["VASP then ran HSE06 on seven of the defect's structures and on the perfect cell, with the atoms held. Those are the states that were stable in r²SCAN or might become so, and the hybrid hasn't tested any other charge. The valence-band top is the perfect cell's highest level, moved by r²SCAN's step from its k-point to the true top, and the gap of 2.4 eV is HSE06's by our DFT code.", "As the Fermi level rises through the gap, the defect's charge goes from +2 to 0, then −2. (+2/0) lies 0.82 eV above the valence-band top and 1.55 eV below the conduction-band bottom. It takes more than one electron at once (negative U), and there the charge +1 lies 0.39 eV higher. (0/−2) lies 1.03 eV above the valence-band top and 1.34 eV below the conduction-band bottom. It takes more than one electron at once (negative U), and there the charge −1 lies 0.14 eV higher.", "Counting from the valence-band top, the study from r²SCAN's energies, in the same gap, has (+2/−1) unsettled at 0.68 eV; (−1/−2) at 1.18 eV. That study's energy at a charge of −1 isn't plain r²SCAN's, whose self-interaction tends to spread a carrier. The trapped hole's energy is taken from its orbital, as calculated in the same structure without that carrier.", "At a charge of −2, its 4 nearest S (at first 2.54 Å away) move about 0.15 Å inwards. At a charge of 0, one S atom nearby moves 1.1 Å, and then has 1 S at 2.12 Å and 1 Zn at 2.41 Å, while one other S atom moves 1.0 Å towards the site. At a charge of +2, one S atom nearby moves 2.5 Å, into the empty site, and then has 2 S at 2.09 Å.", "With self-interaction taken out, the study in r²SCAN traps a hole 1.18 eV from the valence-band top, at a charge of −1. Methods can differ by half an eV or more on such a carrier, even on one structure."]}, "run_times": {"this_property": ["Our DFT code, r²SCAN single point (6 atoms, 64 k-points): 4 s on 4 vCPUs (Intel Xeon 6975P-C).", "Our DFT code, HSE06 single point (6 atoms, 72 k-points): 13 s on 16 vCPUs (AMD EPYC).", "Our DFT code, r²SCAN single point with band energies (6 atoms, 135 k-points, bands at 4 k-points): 7 s on 4 vCPUs (Intel Xeon 6975P-C).", "Our DFT code, r²SCAN DFPT Γ-point phonons, permittivity and Born charges with their ground state (6 atoms, 120 k-points, 540-point k-mesh for the density and further k-points of its own for the field's response): 2.2 min on 4 vCPUs (Intel Xeon 6975P-C).", "pydefect, finite-size charge corrections, 46 runs: 1 to 6 s each on 4 vCPUs, summing to 1.9 min.", "Its runs, timed or not, include those on the perfect crystal, and the semilocal search for the defect's structures."]}}